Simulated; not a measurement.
{"reaction": "[Cu(C₆H₅N₃)₂(H₂O)₄]²⁺ + e⁻ ⇌ [Cu(C₆H₅N₃)₂(H₂O)₂]⁺ + 2 H₂O", "what": "Reduction of Cu(II) with 2 × benzotriazole, at a net charge of +2, to Cu(I), with no proton", "ligand": {"name": "benzotriazole", "as_a_neutral_molecule": "C₆H₅N₃", "SMILES_without_its_movable_protons,_and_with_its_donors_numbered": "c12ccccc1[n-:1][n:2][n:3]2"}, "about": "An equilibrium in water at 25 °C and infinite dilution, of the sort that decides what wet etches, cleans and polishes dissolve and keep in solution. A complex here has one central atom, and is given in its lowest form found, with whatever number of bound waters that has. Ions and ligands are crossed to fill series, so many of these species would really precipitate, polymerise or react further, or form too slowly to be seen, and none of that is considered.", "series": ["Reduction of M(II) with 2 × benzotriazole, at a net charge of +2, to M(I), with no proton", "Reduction of Cu(II) with 2 × L, at a net charge of +2, to Cu(I), with no proton", "Reduction of Cu(II) with n × benzotriazole, at a net charge of +2, to Cu(I), with no proton", "Reduction of Cu(II) with 2 × benzotriazole, at a net charge of q, to Cu(I), with no proton"], "method": {"solvent": "There are two models of the water, both inside a continuum. The fuller one gives each solute 12 explicit outer waters, beyond any that are bound to its centre. The other has no outer waters. The continuum has no hydrogen bonds, and hydrates small or highly charged ions too weakly, so without outer waters a reaction that neutralises charge is often too favourable by many powers of ten.", "structures": "The learned potential OrbMol-v2, with a cheap continuum and corrections from DFT, searched the number of bound waters, the donors, the protons' places, the shape and the conformation. The lowest forms were then relaxed in B3LYP-D4 by PySCF, in C-PCM water with SMD's radii, with def2-SVP on H to F, def2-TZVP on heavier atoms (less the main groups' f functions), and diffuse functions on N, chalcogens and halogens. They were ranked by their free energy in ωB97M-V, the main method, less 8 kJ/mol for each bound water, which is our estimate of its gain from outer waters. The lowest was given outer waters, as were any close second and any likely form with one or two more bound waters, which may last only among outer ones. The lowest of those was then taken, by that method and the potential's vibrations, or by DFT's own where those were in doubt. It's used in every method. The model with no outer waters uses the form from which that cluster was begun, which needn't be its own lowest. Except under its clusters, a species is described below as it is with no outer waters.", "outer_waters": "The learned potential searched about 250 arrangements of the outer waters on that form, and B3LYP-D4 relaxed the whole of the likeliest cluster in which the solute keeps its protons and ligands. Its vibrations are from one-sided differences of DFT's forces, less the potential's estimate of their anharmonic error. A solute X has the chemical potential of X(H₂O)₁₂, less that of (H₂O)₁₂ at a twelfth of the liquid's concentration. One minimum so stands for the liquid's many arrangements. Bound waters may come off as it relaxes, which leaves more than 12 outer ones, and those further ones are subtracted at water's own chemical potential. The solute's conformation isn't searched again among the waters, so it may keep an inner hydrogen bond that they would really open. A free ligand, or an ion with only water's ligands, usually has the mean of two or three independent searches. Any CCSD(T) value with outer waters is ωB97M-V's, plus what CCSD(T) changes in the reaction without them, in which each proton is for this counted as H₃O⁺ less H₂O. There is none if a species has another form among the waters.", "free_energies": "All methods share the terms for nuclear motion: a rigid rotor with B3LYP-D4's unscaled harmonic vibrations, from differences of its forces, with Grimme's free-rotor entropy for modes under about 100 cm⁻¹. Small imaginary wavenumbers, which waters' nearly free turns often give, count as real. The terms include the spin's multiplicity and the symmetry number, which for a complex and its clusters is that of its donors on the nearest ideal polyhedron, halved if it's chiral and its ligand isn't. A linear complex has the whole molecule's, if that is larger. Other forms, conformers and orbital degeneracy aren't counted. Solutes are at 1 mol/L, and water is the pure liquid.", "energies": "Final energies are single points by PySCF, in the def2-TZVPD basis with density fitting, in SMD's continuum of water at 25 °C, with SMD18's radii for Br and I and at least 2 Å for each metal. Elements past Kr have def2's scalar-relativistic core potentials, and there is no other relativity, no spin–orbit coupling and no counterpoise correction. The second continuum is C-PCM, with 1.2 times the van der Waals radii (1.32 Å for H, and at least 2.4 Å for metals) and no surface tensions. The values in a vacuum are on the same structures. There most ions with two or more negative charges don't bind their last electrons, which only the basis holds in. Open shells are unrestricted. Several fillings of the centre's open shell were tried where its levels lie close.", "water": "With outer waters, a water molecule's chemical potential is the step from (H₂O)₁₂ to (H₂O)₁₃, by the means of about 16 searches of each. Without them, it's that of one molecule in the continuum, at 55.34 mol/L.", "protons": "With outer waters, the proton's chemical potential is calculated, as the step from (H₂O)₁₂ to H⁺(H₂O)₁₂. Without them it isn't calculated: its hydration free energy is −1112.5 kJ/mol, which Tissandier and colleagues derived from measurements (as given by Kelly, Cramer and Truhlar, J. Phys. Chem. B 111, 408).", "electrons": "The electron is at the standard hydrogen electrode, with H₂ gas at 1 bar calculated in the same method.", "properties": "Charges, spins and Wiberg's bond orders are of ωB97M-V's orbitals in SMD, in intrinsic atomic orbitals that are built on the free atoms' Hartree–Fock orbitals. The frontier levels are that calculation's too, where the lowest empty one is often a diffuse state, and the dipole is about the centre of mass.", "tests": "Of 464 species that were searched again with twice the starts, 13 came out over 14 kJ/mol lower with outer waters, which is 2.5 powers of ten in a constant, and 13 as much higher. The largest fall was 25 kJ/mol. Of 925 searches of outer waters on ions that had several, 1 ended over 25 kJ/mol above their middle one, or the lower of two. Such a stray is left out, but wouldn't be noticed in a complex with a ligand, which nearly always has only one. In 189 reactions with no outer waters, ωB97M-V/def2-QZVPPD was 2.9 kJ/mol from the main method on average (4.2% of their free energies' mean size). In 189 reactions with no outer waters, ωB97M-V by Psi4 was 0.9 kJ/mol from the main method on average (1.3% of their free energies' mean size).", "runs": "The runs below include those on rival forms, whose warnings needn't apply to the forms that are used."}, "results": [{"model": "with 12 outer waters", "equation": "[Cu(C₆H₅N₃)₂(H₂O)₄]²⁺ + e⁻ ⇌ [Cu(C₆H₅N₃)₂(H₂O)₂]⁺ + 2 H₂O", "known_error": "Against 76 potentials that were measured, or follow from measured constants, ωB97M-V's values with 12 outer waters were 0.20 V off on average (34% of their mean size), with a mean error of +0.12. The other methods' average misses were: PBE0-D3(BJ) 0.19, r²SCAN-D4 0.31, CCSD(T) 0.08 (on 12). Between like-charged cases that differ only in the ion or the ligand, the 104 changes were off by 35% of their measured mean size, and 96% of the 83 of 0.2 V or more had the right sign. Within one oxidation state, the 46 changes were off by 14% of their measured mean size, and 100% of the 35 of 0.2 V or more had the right sign. The check of ωB97M-V, whose marks were 0.3 V, 50% and 85%, was passed. For the 13 with this case's charges, the mean error was +0.08, with a standard deviation of 0.17. For the 12 with this ion, the mean error was −0.09, with a standard deviation of 0.09. Too few have this ligand to give an error for those.", "scatter": "Independent searches of one solute's outer waters scatter by about 6 kJ/mol, which here is a standard deviation of about 0.08 in the value.", "standard potential against the hydrogen electrode, in V": {"ωB97M-V": 0.27, "PBE0-D3(BJ)": 0.56, "r²SCAN-D4": 0.37}, "agreement": "The 3 methods agree in sign, and span 0.29, or 107% of ωB97M-V's value. They share the structures and the model of the water, whose errors aren't in that spread."}, {"model": "with no outer waters", "equation": "[Cu(C₆H₅N₃)₂(H₂O)₄]²⁺ + e⁻ ⇌ [Cu(C₆H₅N₃)₂(H₂O)]⁺ + 3 H₂O", "known_error": "Against 76 potentials that were measured, or follow from measured constants, ωB97M-V's values with no outer waters were 0.47 V off on average (83% of their mean size), with a mean error of +0.43. The other methods' average misses were: PBE0-D3(BJ) 0.36, r²SCAN-D4 0.27, LC-ωPBE-D3(BJ) 0.44, CCSD(T) 0.29 (on 12). Between like-charged cases that differ only in the ion or the ligand, the 104 changes were off by 29% of their measured mean size, and 99% of the 83 of 0.2 V or more had the right sign. Within one oxidation state, the 46 changes were off by 18% of their measured mean size, and 100% of the 35 of 0.2 V or more had the right sign. The check of ωB97M-V, whose marks were 0.3 V, 50% and 85%, was missed. For the 13 with this case's charges, the mean error was +0.54, with a standard deviation of 0.17. For the 12 with this ion, the mean error was +0.38, with a standard deviation of 0.18. Too few have this ligand to give an error for those.", "standard potential against the hydrogen electrode, in V": {"ωB97M-V": 0.86, "PBE0-D3(BJ)": 0.76, "r²SCAN-D4": 0.6, "LC-ωPBE-D3(BJ)": 0.94}, "agreement": "The 4 methods agree in sign, and span 0.34, or 40% of ωB97M-V's value. They share the structures and the model of the water, whose errors aren't in that spread.", "in_another_continuum": {"ωB97M-V in C-PCM": 0.97}}], "free_energy's_parts_kJ_per_mol, with H₂ as the reductant": {"ωB97M-V energy in a vacuum": 735.7, "ωB97M-V SMD solvation": 407.6, "the protons' cited hydration": -1112.5, "B3LYP-D4 nuclear motion, with spin and symmetry": -113.5, "total with no outer waters": -82.7, "ωB97M-V change to the model with outer waters": 56.2, "total with 12 outer waters": -26.5}, "species": [{"species": "[Cu(C₆H₅N₃)₂(H₂O)₄]²⁺", "spin": "doublet", "spins_tried": ["doublet"], "ωB97M-V_⟨S²⟩": 0.752, "coordination_number": 6, "shape": "octahedral", "opposite_each_other": ["H₂O and H₂O", "H₂O and ring N (like atom 1) of C₆H₅N₃", "H₂O and ring N (like atom 1) of C₆H₅N₃"], "bonds_to_the_centre": [{"donor": "ring N (like atom 1) of C₆H₅N₃", "B3LYP-D4_lengths_Å": [2.005, 2.005], "ωB97M-V_bond_orders": [0.24, 0.24]}, {"donor": "H₂O", "B3LYP-D4_lengths_Å": [2.053, 2.058, 2.369, 2.375], "ωB97M-V_bond_orders": [0.16, 0.16, 0.06, 0.06]}], "ωB97M-V_charges_e": {"Cu": 1.4, "C₆H₅N₃, on average": 0.16, "H₂O, on average": 0.07}, "ωB97M-V_spin_on_the_centre": 0.76, "the_ligands'_movable_protons_are_on": {"ring N (like atom 1)": 2}, "most_positive_proton": {"on": "O", "ωB97M-V_charge_e": 0.438, "B3LYP-D4_bond_length_Å": 0.972}, "ωB97M-V_levels_eV": {"highest filled": -9.362, "lowest empty": -0.883}, "ωB97M-V_dipole_D": 5.09, "ωB97M-V_SMD_solvation_energy_kJ_per_mol": -715.5, "B3LYP-D4_zero_point_energy_kJ_per_mol": 829.0, "symmetry_number": 2, "searched": {"relaxations by the learned potential": 252, "constitutions ranked by DFT": 30, "forms that DFT began to relax": 9}, "other_forms": [{"form": "[Cu(C₆H₅N₃)₂(H₂O)₃]²⁺", "spin": "doublet", "shape": "square pyramidal", "donors": {"ring N (like atom 1) of C₆H₅N₃": 2, "H₂O": 3}, "the_ligands'_movable_protons_are_on": {"ring N (like atom 1)": 2}, "free_energy_above_it_with_no_outer_waters_kJ_per_mol": {"ωB97M-V": 2.4, "PBE0-D3(BJ)": -1.6, "r²SCAN-D4": 1.5, "LC-ωPBE-D3(BJ)": -3.3}}, {"form": "[Cu(C₆H₅N₃)₂(H₂O)₂]²⁺", "spin": "doublet", "shape": "square planar", "donors": {"ring N (like atom 1) of C₆H₅N₃": 2, "H₂O": 2}, "the_ligands'_movable_protons_are_on": {"ring N (like atom 1)": 2}, "free_energy_above_it_with_no_outer_waters_kJ_per_mol": {"ωB97M-V": 17.9, "PBE0-D3(BJ)": 10.1, "r²SCAN-D4": 17.5, "LC-ωPBE-D3(BJ)": 7.0}}], "B3LYP-D4_harmonic_wavenumbers_cm⁻¹": "25 35 44 52 55 69 85 94 100 121 124 128 134 148 158 164 166 173 177 188 196 201 226 227 231 303 308 317 328 339 362 425 437 445 448 458 472 503 551 552 553 581 582 635 637 647 649 650 651 704 707 778 778 796 797 801 802 890 891 916 916 996 996 1020 1022 1036 1036 1054 1058 1137 1138 1151 1153 1185 1188 1268 1269 1307 1308 1325 1327 1358 1365 1422 1425 1433 1433 1485 1488 1542 1543 1573 1582 1587 1595 1646 1647 1679 1680 3196 3197 3207 3207 3224 3224 3245 3245 3568 3570 3728 3737 3769 3771 3806 3811 3846 3849", "B3LYP-D4_atoms_Å": "Cu 0.000 0.000 0.000; C 3.651 -0.281 -2.076; C 4.981 0.095 -2.327; C 5.519 1.028 -1.455; C 4.773 1.564 -0.370; C 3.463 1.189 -0.121; C 2.902 0.248 -1.005; N 1.656 -0.330 -1.081; N 1.606 -1.151 -2.088; N 2.781 -1.136 -2.691; H 5.547 -0.323 -3.160; H 6.549 1.362 -1.600; H 5.253 2.293 0.287; H 2.899 1.599 0.715; C 0.809 4.080 -0.626; C 1.197 5.166 -1.426; C 1.409 4.882 -2.766; C 1.239 3.574 -3.296; C 0.851 2.505 -2.505; C 0.636 2.779 -1.141; N 0.273 1.985 -0.077; N 0.214 2.696 1.010; N 0.528 3.942 0.704; H 1.324 6.167 -1.012; H 1.716 5.686 -3.440; H 1.420 3.411 -4.361; H 0.719 1.507 -2.919; O -1.699 0.172 1.139; O -1.519 0.098 -1.823; O 1.069 -0.250 2.099; O -0.292 -2.035 0.093; H 2.935 -1.727 -3.509; H 0.535 4.653 1.437; H -2.302 0.871 0.835; H -1.484 0.398 2.060; H -1.071 0.025 -2.680; H -2.137 -0.649 -1.809; H 1.630 0.498 2.354; H 1.670 -1.011 2.085; H -1.220 -2.268 0.267; H -0.058 -2.489 -0.734", "forms_compared_with_outer_waters": {"about": "Each is from its own search, and as DFT left it. Their free energies are by ωB97M-V and the learned potential's vibrations, and are unsure by about 10 kJ/mol. ", "forms": [{"form": "[Cu(C₆H₅N₃)₂(H₂O)₄]²⁺", "spin": "doublet", "shape": "octahedral", "donors": {"ring N (like atom 1) of C₆H₅N₃": 2, "H₂O": 4}, "the_ligands'_movable_protons_are_on": {"ring N (like atom 1)": 2}, "free_energy_kJ_per_mol": 0}, {"form": "[Cu(C₆H₅N₃)₂(H₂O)₃]²⁺", "spin": "doublet", "shape": "square pyramidal", "donors": {"ring N (like atom 1) of C₆H₅N₃": 2, "H₂O": 3}, "the_ligands'_movable_protons_are_on": {"ring N (like atom 1)": 2}, "free_energy_kJ_per_mol": 7}]}, "its_clusters_with_outer_waters": [{"hydrogen_bonds_given_to_the_outer_waters": 10, "hydrogen_bonds_taken_from_them": 4, "ωB97M-V_charge_on_them_e": 0.41, "B3LYP-D4_bonds_to_the_centre_Å": {"ring N (like atom 1) of C₆H₅N₃": [2.011, 2.02], "H₂O": [2.055, 2.064, 2.384, 2.452]}, "ωB97M-V_chemical_potential_less_that_with_no_outer_waters_kJ_per_mol": -18.0}], "the_first_cluster's_B3LYP-D4_atoms_Å": "Cu 0.000 0.000 0.000; C 3.729 -0.097 -1.966; C 5.044 0.345 -2.183; C 5.495 1.346 -1.338; C 4.674 1.887 -0.310; C 3.379 1.446 -0.094; C 2.907 0.432 -0.949; N 1.703 -0.229 -1.045; N 1.751 -1.091 -2.017; N 2.942 -1.029 -2.577; H 5.667 -0.078 -2.973; H 6.509 1.733 -1.459; H 5.083 2.673 0.328; H 2.763 1.858 0.702; C 0.608 4.074 -0.880; C 0.909 5.113 -1.778; C 1.052 4.743 -3.105; C 0.902 3.394 -3.533; C 0.602 2.371 -2.649; C 0.454 2.735 -1.296; N 0.182 2.005 -0.165; N 0.162 2.797 0.868; N 0.409 4.030 0.469; H 1.023 6.144 -1.442; H 1.288 5.506 -3.850; H 1.027 3.163 -4.593; H 0.487 1.342 -2.982; O -1.677 0.202 1.187; O -1.656 -0.008 -1.807; O 1.299 -0.125 1.995; O -0.206 -2.045 0.002; H 3.146 -1.678 -3.366; H 0.436 4.808 1.171; H -2.292 0.836 0.728; H -1.430 0.632 2.047; H -1.256 -0.171 -2.689; H -2.250 -0.781 -1.676; H 0.754 0.036 2.782; H 1.603 -1.054 2.046; H -1.031 -2.314 0.475; H -0.301 -2.409 -0.925; O -3.049 1.864 -0.430; H -4.004 1.735 -0.536; H -2.632 1.326 -1.144; O 2.923 -2.938 -4.589; H 3.683 -3.399 -4.974; H 2.456 -3.597 -4.003; O 2.007 -2.793 1.391; H 1.170 -2.659 0.884; H 1.814 -3.493 2.033; O -0.688 1.546 3.300; H -0.352 2.198 2.647; H -1.275 2.039 3.894; O -0.721 -0.958 -4.232; H 0.107 -0.864 -4.771; H -1.442 -1.035 -4.874; O 1.682 -4.512 -2.783; H 0.812 -4.094 -2.609; H 2.248 -4.279 -2.009; O -2.622 -2.344 1.216; H -2.850 -2.798 2.041; H -2.479 -1.394 1.435; O 0.501 6.093 2.286; H 1.165 5.968 2.983; H -0.331 6.240 2.764; O 1.538 -0.832 -5.723; H 2.079 -0.060 -5.496; H 2.059 -1.606 -5.405; O -0.738 -3.083 -2.430; H -1.694 -3.088 -2.212; H -0.653 -2.360 -3.096; O -3.237 -2.318 -1.455; H -4.169 -2.381 -1.714; H -3.214 -2.431 -0.478; O 3.433 -3.874 -0.721; H 2.979 -3.470 0.057; H 4.050 -3.194 -1.031"}, {"species": "[Cu(C₆H₅N₃)₂(H₂O)]⁺", "spin": "singlet", "coordination_number": 3, "shape": "T-shaped", "opposite_each_other": ["ring N (like atom 1) of C₆H₅N₃ and ring N (like atom 1) of C₆H₅N₃"], "bonds_to_the_centre": [{"donor": "ring N (like atom 1) of C₆H₅N₃", "B3LYP-D4_lengths_Å": [1.915, 1.924], "ωB97M-V_bond_orders": [0.25, 0.25]}, {"donor": "H₂O", "B3LYP-D4_lengths_Å": [2.359], "ωB97M-V_bond_orders": [0.05]}], "ωB97M-V_charges_e": {"Cu": 0.71, "C₆H₅N₃, on average": 0.14, "H₂O": 0.02}, "the_ligands'_movable_protons_are_on": {"ring N (like atom 1)": 2}, "most_positive_proton": {"on": "O", "ωB97M-V_charge_e": 0.421, "B3LYP-D4_bond_length_Å": 0.97}, "ωB97M-V_levels_eV": {"highest filled": -9.044, "lowest empty": 0.168}, "ωB97M-V_dipole_D": 2.45, "ωB97M-V_SMD_solvation_energy_kJ_per_mol": -215.4, "B3LYP-D4_zero_point_energy_kJ_per_mol": 632.3, "symmetry_number": 2, "searched": {"relaxations by the learned potential": 308, "constitutions ranked by DFT": 24, "forms that DFT began to relax": 9}, "other_forms": [{"form": "[Cu(C₆H₅N₃)₂]⁺", "spin": "singlet", "shape": "linear", "donors": {"ring N (like atom 1) of C₆H₅N₃": 2}, "the_ligands'_movable_protons_are_on": {"ring N (like atom 1)": 2}, "free_energy_above_it_with_no_outer_waters_kJ_per_mol": {"ωB97M-V": -4.9, "PBE0-D3(BJ)": -7.0, "r²SCAN-D4": -1.1, "LC-ωPBE-D3(BJ)": -8.3}}], "B3LYP-D4_harmonic_wavenumbers_cm⁻¹": "7 26 36 44 75 80 94 136 138 165 189 198 223 227 285 301 314 316 442 444 445 446 475 549 552 579 580 646 648 651 653 701 704 775 776 796 798 800 802 890 890 917 917 993 994 1014 1016 1034 1034 1058 1059 1130 1133 1145 1146 1174 1177 1262 1263 1303 1304 1323 1325 1348 1350 1424 1427 1432 1433 1483 1484 1542 1542 1567 1648 1649 1680 1680 3194 3195 3204 3206 3216 3222 3223 3237 3573 3574 3733 3827", "B3LYP-D4_atoms_Å": "Cu 0.000 0.000 0.000; C 0.202 -3.058 2.775; C 0.097 -3.557 4.084; C -0.256 -2.634 5.056; C -0.498 -1.266 4.748; C -0.395 -0.777 3.456; C -0.036 -1.705 2.462; N 0.152 -1.568 1.105; N 0.479 -2.723 0.593; N 0.514 -3.617 1.568; H 0.284 -4.607 4.314; H -0.353 -2.963 6.092; H -0.774 -0.587 5.559; H -0.578 0.270 3.211; C -0.504 4.005 -0.822; C -0.707 5.334 -0.415; C -0.806 5.538 0.953; C -0.709 4.470 1.887; C -0.508 3.160 1.482; C -0.407 2.941 0.097; N -0.211 1.793 -0.639; N -0.183 2.088 -1.911; N -0.356 3.395 -2.035; H -0.781 6.149 -1.135; H -0.965 6.551 1.330; H -0.794 4.695 2.952; H -0.431 2.334 2.190; O 0.281 -1.250 -1.981; H 0.755 -4.585 1.353; H -0.363 3.813 -2.966; H 0.579 -2.099 -1.614; H 1.018 -0.939 -2.530", "forms_compared_with_outer_waters": {"about": "Each is from its own search, and as DFT left it. Their free energies are by ωB97M-V and the learned potential's vibrations, and are unsure by about 10 kJ/mol. ", "forms": [{"form": "[Cu(C₆H₅N₃)₂(H₂O)₂]⁺", "spin": "singlet", "shape": "tetrahedral", "donors": {"ring N (like atom 1) of C₆H₅N₃": 2, "H₂O": 2}, "the_ligands'_movable_protons_are_on": {"ring N (like atom 1)": 2}, "free_energy_kJ_per_mol": 0}, {"form": "[Cu(C₆H₅N₃)₂(H₂O)]⁺", "spin": "singlet", "shape": "T-shaped", "donors": {"ring N (like atom 1) of C₆H₅N₃": 2, "H₂O": 1}, "the_ligands'_movable_protons_are_on": {"ring N (like atom 1)": 2}, "free_energy_kJ_per_mol": 10}, {"form": "[Cu(C₆H₅N₃)₂]⁺", "spin": "singlet", "shape": "linear", "donors": {"ring N (like atom 1) of C₆H₅N₃": 2}, "the_ligands'_movable_protons_are_on": {"ring N (like atom 1)": 2}, "free_energy_kJ_per_mol": 25}]}, "its_clusters_with_outer_waters": [{"its_form_in_this_cluster": {"form": "[Cu(C₆H₅N₃)₂(H₂O)₂]⁺", "spin": "singlet", "shape": "tetrahedral", "donors": {"ring N (like atom 1) of C₆H₅N₃": 2, "H₂O": 2}, "the_ligands'_movable_protons_are_on": {"ring N (like atom 1)": 2}}, "hydrogen_bonds_given_to_the_outer_waters": 5, "hydrogen_bonds_taken_from_them": 3, "ωB97M-V_charge_on_them_e": 0.17, "B3LYP-D4_bonds_to_the_centre_Å": {"ring N (like atom 1) of C₆H₅N₃": [1.988, 2.002], "H₂O": [2.195, 2.266]}, "ωB97M-V_chemical_potential_less_that_with_no_outer_waters_kJ_per_mol": 4.0}], "the_first_cluster's_B3LYP-D4_atoms_Å": "Cu 0.000 0.000 0.000; C -2.460 2.366 2.440; C -3.307 2.493 3.556; C -3.413 1.375 4.368; C -2.710 0.168 4.093; C -1.876 0.044 2.994; C -1.758 1.174 2.163; N -1.039 1.381 1.010; N -1.266 2.596 0.595; N -2.105 3.205 1.426; H -3.846 3.418 3.764; H -4.057 1.416 5.249; H -2.838 -0.679 4.770; H -1.335 -0.877 2.771; C -2.167 -2.847 -2.128; C -3.405 -3.350 -2.564; C -4.529 -2.801 -1.967; C -4.438 -1.788 -0.971; C -3.217 -1.293 -0.542; C -2.068 -1.843 -1.142; N -0.731 -1.579 -0.962; N -0.044 -2.351 -1.759; N -0.873 -3.113 -2.462; H -3.472 -4.126 -3.328; H -5.518 -3.154 -2.267; H -5.360 -1.395 -0.536; H -3.141 -0.517 0.220; O 0.958 1.016 -1.784; O 1.741 -0.299 1.303; H -2.402 4.191 1.215; H -0.487 -3.770 -3.187; H 0.444 0.644 -2.549; H 0.724 1.967 -1.780; H 2.085 0.550 1.618; H 2.523 -0.775 0.928; O -2.853 5.724 0.655; H -2.583 5.754 -0.298; H -2.367 6.447 1.081; O 5.361 0.299 -1.136; H 5.414 1.109 -0.607; H 4.914 -0.360 -0.554; O 2.755 -2.338 -2.160; H 1.780 -2.345 -1.997; H 2.939 -1.431 -2.508; O 0.190 -4.669 -4.449; H 0.435 -5.572 -4.195; H 1.052 -4.203 -4.625; O -0.070 3.672 -1.652; H 0.681 4.226 -1.387; H -0.487 3.347 -0.809; O 3.295 0.255 -2.975; H 2.533 0.649 -2.485; H 4.081 0.373 -2.391; O 2.025 -0.565 -5.285; H 2.616 -0.224 -4.575; H 2.293 -0.103 -6.094; O 2.502 -3.291 -4.782; H 2.313 -2.395 -5.139; H 2.696 -3.102 -3.836; O -0.372 0.155 -3.997; H -0.606 1.084 -4.224; H 0.401 -0.070 -4.560; O -0.875 2.878 -4.251; H -0.621 3.186 -3.355; H -1.796 3.159 -4.361; O 3.854 -1.612 0.194; H 3.467 -2.018 -0.628; H 4.249 -2.339 0.698; O -2.060 5.657 -1.969; H -1.372 4.955 -1.963; H -2.758 5.319 -2.551"}], "run_times": ["a search by a learned potential (OrbMol-v2, with a cheap continuum), with single points and forces by B3LYP-D4 in C-PCM water in PySCF, 2 runs (35 to 41 atoms): 1,365 to 4,099 s each on 16 vCPUs (AMD EPYC).", "relaxation of the likeliest forms by B3LYP-D4 in C-PCM water, in PySCF (41 atoms): 2,388 s on 32 vCPUs (AMD EPYC).", "a search by a learned potential (OrbMol-v2, with a cheap continuum), with single points by B3LYP-D4 in C-PCM water in PySCF (3 atoms): 18 s on 8 vCPUs (AMD EPYC).", "relaxation of the likeliest forms by B3LYP-D4 in C-PCM water, in PySCF (3 atoms): 17 s on 4 vCPUs (AMD EPYC).", "vibrations by B3LYP-D4 in C-PCM water, in PySCF, 2 runs (2 to 3 atoms): 5 to 7 s each on 4 vCPUs (AMD EPYC).", "def2-TZVPD single points in PySCF, in four functionals in SMD water, and in ωB97M-V also in C-PCM and a vacuum, 2 runs (2 to 3 atoms): 5 to 11 s each on 4 vCPUs (AMD EPYC).", "def2-TZVPD single points in PySCF, in four functionals in SMD water, and in ωB97M-V also in C-PCM and a vacuum, 6 runs (32 to 41 atoms): 860 to 2,182 s each on 16 vCPUs (AMD EPYC, Intel Xeon).", "vibrations by B3LYP-D4 in C-PCM water, in PySCF, 8 runs (32 to 41 atoms): 1,077 to 2,702 s each on 32 vCPUs (AMD EPYC, Intel Xeon).", "a search of outer waters by a learned potential (OrbMol-v2, with a cheap continuum), 5 runs (65 to 77 atoms): 1,423 to 2,945 s each on 32 vCPUs (AMD EPYC, Intel Xeon).", "relaxation with outer waters by B3LYP-D4 in C-PCM water, in PySCF, 5 runs (65 to 77 atoms): 1,128 to 2,862 s each on 32 vCPUs (AMD EPYC).", "def2-TZVPD single points in PySCF, in three functionals in SMD water, 5 runs (65 to 77 atoms): 1,365 to 2,880 s each on 60 vCPUs (AMD EPYC, Intel Xeon).", "vibrations with outer waters by B3LYP-D4 in C-PCM water, in PySCF, 17 runs (71 to 77 atoms): 2,979 to 8,626 s each on 32 vCPUs (AMD EPYC, Intel Xeon).", "relaxation of the likeliest forms by B3LYP-D4 in C-PCM water, in PySCF (35 atoms): 2,705 s on 16 vCPUs (AMD EPYC).", "def2-TZVPD single points in PySCF, in four functionals in SMD water, and in ωB97M-V also in C-PCM and a vacuum, 2 runs (29 atoms): 1,469 to 1,487 s each on 8 vCPUs (Intel Xeon).", "vibrations by B3LYP-D4 in C-PCM water, in PySCF (29 atoms): 1,930 s on 16 vCPUs (Intel Xeon).", "a search for forms with more bound waters by a learned potential (OrbMol-v2, with a cheap continuum), with single points by B3LYP-D4 in C-PCM water in PySCF (35 atoms): 173 s on 8 vCPUs (Intel Xeon).", "relaxation by B3LYP-D4 in C-PCM water, in PySCF (2 atoms): 17 s on 4 vCPUs (AMD EPYC)."]}